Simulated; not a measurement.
{"formula": "TlCoNbS3", "space_group": "P2_1/m", "property": "band gap", "method": {"name": "HSE06, without phonons or spin–orbit coupling", "program": "dft", "known_error": "In our tests on 44 magnetic insulators of 3d metals, HSE06 missed the measured gap, mostly an edge of absorption, by 0.7 eV on average, and was usually too wide."}, "notes": ["Whether the gap is direct is judged in the zone of the magnetic cell, which is twice as large as the crystal's primitive cell and folds its bands.", "Spin–orbit coupling, which is left out, may narrow or close this gap.", "In our tests on 202 insulators with thallium, it took 0.15 eV off the gap in the median, and up to 1.0.", "HSE06 can open a false gap in a magnetic chalcogenide, pnictide or intermetallic compound of V, Cr, Fe, Co or Ni that is really a metal, or make a real gap far too wide: in one of our tests three times the measured one.", "HSE06 with spin–orbit coupling isn't set up here for magnets.", "The remaining notes are on the crystal's structure and ground state.", "r²SCAN's large moments can open a gap in a chalcogenide or pnictide of Fe, Co or Ni that is really a metal, as FeSe is, though a real gap may also be over twice as wide.", "r²SCAN can choose the wrong magnetic order, or give one to a crystal that really has none.", "r²SCAN puts the magnetic metals Cr, Fe and Co too low in energy beside many of their compounds, so this crystal's energy above the hull may be too high."], "caution": "The crystal's structure or ground state is in some doubt; see the notes after the results.", "structure": {"cell": {"a": 8.001, "b": 3.51, "c": 9.89, "beta": 116.21}, "sites": [["Tl", "2e", 0.2977, 0.25, 0.2915], ["Co", "2e", 0.0812, 0.25, 0.6067], ["Nb", "2e", 0.707, 0.25, 0.1758], ["S", "2e", 0.083, 0.25, 0.8339], ["S", "2e", 0.5504, 0.25, 0.8821], ["S", "2e", 0.7685, 0.25, 0.4374]], "relaxed_in": "r²SCAN", "starting_structure": "a calculated one from the Alexandria database"}, "values": {"band_gap_eV": 0.88, "gap_type": "indirect", "least_direct_gap_eV": 1.02, "band_gap_with_spin_orbit_eV": null}, "ground_state": {"method": "r²SCAN", "program": "dft", "energy_above_hull_meV_per_atom": 34, "band_gap_eV": 0.05, "band_gap_with_spin_orbit_eV": 0.0, "magnetic_order": "antiferromagnetic", "kind_of_order_is_decided_in_this_method": false}, "notes_on_the_results": {"notes": ["The remaining notes are on the crystal's structure and ground state.", "The crystal's relaxation moved far from the starting structure.", "The magnetic order is undecided, since the lowest states are too close to rank with confidence."]}, "run_times": {"this_property": ["HSE06 single point with band energies, 2 runs (24 atoms, 18 k-points, bands at 8 k-points, spin-polarised): 1.9 to 2.2 min each on 16 vCPUs (Intel Xeon).", "PBEsol+U single point, 2 runs (24 atoms, 6 k-points, spin-polarised): 12 to 31 s each on 4 vCPUs (Intel Xeon).", "PBEsol+U search for the lowest filling of the orbitals (24 atoms, 6 k-points, spin-polarised, light settings): 2.1 min on 4 vCPUs (Intel Xeon).", "Together these used 78 vCPU-minutes."]}}